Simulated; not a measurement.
{"formula": "C20H16Cd2N10O16", "space_group": "P-1", "property": "refractive index and optical absorption", "method": {"name": "r²SCAN+rVV10 by independent particles, moved to HSE06's gap, without excitons, local fields, phonons or spin–orbit coupling", "program": "dft", "known_error": "In our tests on 54 crystals with direct gaps over 1.2 eV, it missed the refractive index measured below the gap by 3% on average, while Abbe numbers were about a quarter too high, and absorption near the edge was often only half the measured."}, "notes": ["Local fields would lower the index and the absorption most for light polarised perpendicular to its layers. In our tests on four layered semiconductors, that index less the one within the layers was 0.2 to 0.6 too high, so a large birefringence may be half the real one, and a small one many times too small or of the wrong sign.", "The onsets share the error of HSE06's gap. In our tests on 150 semiconductors to which it gave 1 to 4 eV, HSE06 missed the measured gap by 0.3 eV on average, and was up to about 1 eV too narrow in ionic ones.", "Coordinates of k are in the reciprocal axes of the conventional cell.", "The remaining notes are on the crystal's structure and ground state.", "The gap in r²SCAN+rVV10 is typically 20 to 30% too narrow, by our tests."], "structure": {"cell": {"a": 4.744, "b": 10.166, "c": 13.267, "alpha": 101.53, "beta": 95.38, "gamma": 94.33}, "sites": [["Cd", "2i", 0.2123, 0.1434, 0.0784], ["C", "2i", 0.0176, 0.6244, 0.7353], ["C", "2i", 0.0073, 0.7927, 0.1486], ["C", "2i", 0.0431, 0.1703, 0.6353], ["C", "2i", 0.1403, 0.7414, 0.3213], ["C", "2i", 0.1744, 0.1128, 0.7998], ["C", "2i", 0.1542, 0.7178, 0.2159], ["C", "2i", 0.2041, 0.0996, 0.6959], ["C", "2i", 0.3282, 0.0199, 0.8541], ["C", "2i", 0.3342, 0.2805, 0.3165], ["C", "2i", 0.4383, 0.427, 0.4932], ["O", "2i", 0.0398, 0.7777, 0.0535], ["O", "2i", 0.1006, 0.7975, 0.5278], ["O", "2i", 0.2285, 0.9827, 0.9315], ["O", "2i", 0.2751, 0.5525, 0.0851], ["O", "2i", 0.271, 0.0947, 0.493], ["O", "2i", 0.4456, 0.693, 0.9362], ["O", "2i", 0.4513, 0.0227, 0.1802], ["O", "2i", 0.4945, 0.4214, 0.7624], ["N", "2i", 0.0595, 0.4435, 0.36], ["N", "2i", 0.0724, 0.1545, 0.5268], ["N", "2i", 0.1455, 0.2735, 0.2344], ["N", "2i", 0.2852, 0.3818, 0.3912], ["N", "2i", 0.324, 0.6114, 0.177], ["H", "2i", 0.1927, 0.6011, 0.7846], ["H", "2i", 0.2619, 0.6854, 0.3676], ["H", "2i", 0.2926, 0.4188, 0.5512], ["H", "2i", 0.3468, 0.0306, 0.6604], ["H", "2i", 0.3079, 0.7098, 0.9873], ["H", "2i", 0.3925, 0.6388, 0.5017], ["H", "2i", 0.4803, 0.3928, 0.0596], ["H", "2i", 0.499, 0.2146, 0.3241]], "relaxed_in": "r²SCAN+rVV10", "starting_structure": "a measured one from the Crystallography Open Database"}, "values": {"refractive_index_at_long_wavelengths": 1.88, "electronic_permittivity": 3.53, "refractive_index_at_589_nm": 1.99, "refractive_index_at_589_nm_by_polarisation": {"at 45° from b": 1.58, "at 47° from a": 2.08, "at 26° from c": 2.25}, "birefringence_at_long_wavelengths": 0.522, "birefringence_at_589_nm": 0.678, "abbe_number": 7.6, "onset_of_direct_absorption_at_1_per_μm_eV": 3.06, "onset_above_band_gap_eV": 0.01, "onset_of_direct_absorption_at_10_per_μm_eV": 3.06, "direct_absorption_at_589_nm_per_μm": 0, "efficiency_of_an_ideal_solar_cell_0.5_μm_thick_by_direct_absorption_percent": 4.0}, "ground_state": {"method": "r²SCAN+rVV10", "program": "dft", "energy_above_hull_meV_per_atom": 388, "magnetic_order": "none"}, "notes_on_the_results": {"notes": ["Every transition is moved up by 0.78 eV, which makes the least direct gap 3.06 eV, as in HSE06. That is also its band gap, to within 0.02 eV.", "The transition across r²SCAN+rVV10's least direct gap, at the zone-boundary point k = (0, 0.5, 0), is weak: its Kane energy 2|p|²/m is 0.46 eV, as a mean over polarisations. The first transition at that point whose mean Kane energy is 1 eV or more lies 0.51 eV higher. But absorption is strong just above that gap, so the transition across the least direct gap doesn't describe the edge.", "Some polarisation reaches 1 per μm at 3.06 eV, and at 4.05 eV all of them do, a spread of 0.99 eV. The first polarisation lies at 47° from b and the last at 47° from b, 84° apart.", "Up to 10 eV, the mean ε₂, smoothed by 0.1 eV, has 5 peaks, of which the lowest in energy and the most prominent are 2.7 at 3.1 eV, 4.0 at 3.6 eV, 2.5 at 5.4 eV and 2.2 at 6.5 eV.", "Sunlight (AM1.5G) offers 1.6 mA/cm² above the band gap of 3.05 eV, of which a film 500 nm thick on a mirror, with no reflection at its front, absorbs 1.6. With only the radiative loss of a perfect absorber with that gap, a film's efficiency would be 4.0%.", "The remaining notes are on the crystal's structure and ground state.", "Its volume ends 6% smaller than in the measured structure from which it began. The calculation leaves out thermal and zero-point expansion."]}, "run_times": {"this_property": ["HSE06 single point with band energies (64 atoms, 20 k-points, bands at 7 k-points): 36 s on 32 vCPUs (AMD EPYC).", "r²SCAN+rVV10 single point with independent-particle optics (64 atoms, 32 k-points, 293 bands, k·p interpolation between the k-points): 61 s on 16 vCPUs (AMD EPYC).", "r²SCAN+rVV10 single point with independent-particle optics (64 atoms, 32 k-points, 1 k-point for the optics, 83 empty bands): 42 s on 16 vCPUs (AMD EPYC).", "Together these used 47 vCPU-minutes."]}}